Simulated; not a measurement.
{"formula": "Na2PbUO6", "space_group": "R3", "property": "spin–orbit splittings at the band edges", "method": {"name": "r²SCAN with spin–orbit coupling", "program": "dft", "known_error": "In our tests on 11 semiconductors with no atom heavier than tellurium, r²SCAN's split-off energies were typically 5% under the measured ones (in Carrier and Wei, arXiv:cond-mat/0403409), while its gaps are usually too narrow, and its spin splittings have had only one test against measurement (Sakano et al., arXiv:1205.3005)."}, "notes": ["The bands, and so the gap, were made self-consistent with spin–orbit coupling, with no atom moved.", "Coordinates of k are in the reciprocal axes of the conventional cell.", "The remaining notes are on the crystal's structure and ground state.", "Where empty 5f levels set the gap, that in r²SCAN can be far narrower than a hybrid functional's, and we haven't tested it against measurement.", "With spin–orbit coupling a gap in r²SCAN is usually too narrow, so it needn't be nearer the real one than the gap without."], "structure": {"cell": {"a": 5.735, "c": 14.518}, "sites": [["Na", "3a", 0, 0, 0], ["Na", "3a", 0, 0, 0.4984], ["Pb", "3a", 0, 0, 0.2282], ["U", "3a", 0, 0, 0.7268], ["O", "9b", 0.0005, 0.4062, 0.4705], ["O", "9b", 0.0788, 0.7291, 0.3076]], "relaxed_in": "r²SCAN", "starting_structure": "a calculated one from the Alexandria database"}, "values": {"r²SCAN_gap_without_the_coupling_eV": 1.95, "r²SCAN_gap_with_the_coupling_eV": 1.75, "valence_top_at": "near k = (0.5, −0.03, 0.5)", "conduction_bottom_at": "near k = (0.02, 0.02, 1.5)", "valence_spin_splitting_meV": 12, "valence_spin_splitting_coefficient_α_eV_Å": 0.16, "conduction_spin_splitting_meV": 7, "conduction_spin_splitting_coefficient_α_eV_Å": 0.08}, "ground_state": {"method": "r²SCAN", "program": "dft", "energy_above_hull_meV_per_atom": 27, "magnetic_order": "none"}, "notes_on_the_results": {"notes": ["Without the coupling, neither edge is a threefold level that lies clear of the other bands, so no split-off energy is given.", "Spins at the valence edge: the band's two branches lie 12 meV apart. The edge lies 0.040 Å⁻¹ from the zone-boundary point k = (0.5, 0, 0.5), where time reversal makes them meet, and 3.1 meV higher than the band there. Near that point they part by 2αk, with a linear coefficient α of 0.16 eV Å roughly along [1 3 0] and next to nothing across it. The spins keep mostly to one axis, roughly along [3 3 1]. Their component along it makes up 99% of their squared length, with each direction of k weighted by its splitting squared. The points that are equivalent to it, or nearly, have other axes, and over them all the share is 43%. Rashba's pattern makes up 10% of the spins' squared length, with the same weights.", "Spins at the conduction edge: the band's two branches lie 7.2 meV apart. The edge lies 0.046 Å⁻¹ from the zone-boundary point k = (0, 0, 1.5), where time reversal makes them meet, and 2.0 meV lower than the band there. Near that point they part by 2αk, with a linear coefficient α of 0.08 eV Å across [0 0 1] and under 0.05 along it. The spins mix Rashba's pattern with a radial one. Their component along any one axis makes up at most 44% of their squared length, with each direction of k weighted by its splitting squared. Rashba's pattern makes up 81% of the spins' squared length, with the same weights."]}, "run_times": {"this_property": ["r²SCAN+SOC single point with band energies (10 atoms, 4×4×4 k-mesh, with a search for the band edges over many further k-points): 11 s on 16 vCPUs (AMD EPYC)."]}}